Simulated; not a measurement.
{"formula": "La5Mg4In4", "space_group": "I4/m", "property": "plasma frequency and Fermi velocity", "method": {"name": "r²SCAN", "program": "The DFT code and BoltzTraP2 26.3.1", "known_error": "In our tests on 28 metals, its plasma frequencies missed the measured ones by 13% in the median and were mostly too high, most of all in the magnets Fe and FeSn, at 1.7 and 2.6 times the measured."}, "notes": ["BoltzTraP2 interpolated the bands from 574 irreducible k-points. The sums over the Fermi surface are at 300 K, without spin–orbit coupling. The plasma frequency is Drude's, unscreened. All electrons are taken to have one mean free path λ, which isn't calculated. Correlations that make electrons heavier are left out.", "These are the figures of the magnetic order that is given, and can change much with that order."], "caution": "The crystal's structure or ground state is in some doubt; see the notes after the results.", "values": {"plasma_frequency_eV": 2.11, "rms_fermi_velocity_1e5_m_per_s": 2.92, "resistivity_times_mean_free_path_1e-16_ohm_m2": 35.3, "lowest_plasma_frequency_eV": 1.94, "highest_plasma_frequency_eV": 2.42, "resistivity_times_mean_free_path_along_best_axis_1e-16_ohm_m2": 27.6, "resistivity_times_mean_free_path_along_worst_axis_1e-16_ohm_m2": 41.1, "spin_polarisation_of_current_percent": -1}, "structure": {"cell": {"a": 12.786, "c": 4.75}, "sites": [["La", "2a", 0, 0, 0], ["La", "8h", 0.2962, 0.3677, 0], ["Mg", "8h", 0.1035, 0.5761, 0], ["In", "8h", 0.0555, 0.2576, 0]], "relaxed_in": "r²SCAN", "starting_structure": "a calculated one from the Alexandria database"}, "ground_state": {"method": "r²SCAN", "program": "dft", "energy_above_hull_meV_per_atom": 61, "magnetic_order": "ferromagnetic"}, "notes_on_the_results": {"notes": ["The plasma frequency is 1.94 eV in the ab plane and 2.42 along c, with a root mean square of 2.11.", "The resistivity times λ is 41.1 × 10⁻¹⁶ Ω m² in the ab plane and 27.6 along c, with a harmonic mean of 35.3.", "The mean plasma frequency is 1.48 eV for the majority spin and 1.50 eV for the minority spin, which add in squares. In these sums the two spins have 0.43 and 0.17 states per eV and atom, with root-mean-square velocities of 2.43 and 3.88 × 10⁵ m/s. With one relaxation time, the current's spin polarisation is 1%, in favour of the minority spin.", "The remaining notes are on the crystal's structure and ground state.", "DFT often gives a metal weak moments that the real one lacks, so this one's may not be real."]}, "run_times": {"this_property": ["r²SCAN single point with band energies, 7 runs (13 atoms, 324 k-points, spin-polarised): from 32 s (bands at 96 k-points) to 86 s (bands at 320 k-points) on 16 vCPUs (AMD EPYC), summing to 6.9 min.", "BoltzTraP2, band interpolation and Boltzmann transport, 4 runs (13 atoms): from 3 s (19 bands, 31 irreducible k-points) to 6 s (19 bands, 574 irreducible k-points) on 4 vCPUs (AMD EPYC), summing to 16 s.", "Together these used 1.9 vCPU-hours."]}}